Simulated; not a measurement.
{"formula": "Ag2MgGeSe4", "space_group": "I-4", "property": "large polarons", "method": {"name": "r²SCAN+rVV10, by Fröhlich's model and Feynman's solution of it, from the band masses, the Born charges and the vibrations at Γ, with the response to a field in r²SCAN", "program": "dft", "known_error": "In our tests on six simple semiconductors and halides, the electrons' coupling lay within 20% of the value that follows from measurements in five (listed by Devreese, arXiv:cond-mat/0004497) and was half of it in CuCl (whose measured phonon we took from memory), and holes, edges of d or f bands and compounds of Pb, Bi or Po weren't tested."}, "notes": ["Spin–orbit coupling is left out. Where the edge is made of the p, d or f levels of Se, it can change a mass severalfold, and the other values change with the mass.", "Masses are in electron masses, at the polar phonons' energy from each band edge, and α is the Fröhlich coupling. The model leaves out short-range forces, which can trap a carrier whatever its α.", "The remaining notes are on the crystal's structure and ground state.", "r²SCAN+rVV10 puts Cu's and Ag's filled d levels too high, so such a compound's gap is typically 0.6 to 1.1 eV too narrow, and can close."], "caution": "Some of these results are doubtful; see the notes after them.", "values": {"electron_frohlich_coupling": null, "electron_polaron_binding_meV": null, "electron_polaron_mass_m_e": null, "hole_frohlich_coupling": null, "hole_polaron_binding_meV": null, "hole_polaron_mass_m_e": null, "mean_longitudinal_polar_phonon_meV": null}, "structure": {"cell": {"a": 6.003, "c": 11.291}, "sites": [["Ag", "2a", 0, 0, 0], ["Ag", "2c", 0, 0.5, 0.25], ["Mg", "2b", 0, 0, 0.5], ["Ge", "2d", 0, 0.5, 0.75], ["Se", "8g", 0.2251, 0.2666, 0.63]], "relaxed_in": "r²SCAN+rVV10", "starting_structure": "a calculated one from the Alexandria database"}, "ground_state": {"method": "r²SCAN+rVV10", "program": "dft", "energy_above_hull_meV_per_atom": 29, "magnetic_order": "none"}, "notes_on_the_results": {"notes": ["A polar vibration is so soft that the coupling depends on small errors in the forces. The lowest polar one lies at 14 cm⁻¹, and its kinetic energy is 64% Ag and 33% Se.", "ε∞ is 7.14 and ε₀ is 9.71, and 1/ε∞ − 1/ε₀, as a mean over directions, is 0.0370. The longitudinal polar modes that screen most lie between 2 and 38 meV. One mean stands for them only roughly. Of all this, only ε∞ counts as a value.", "Electrons, at Γ: the conductivity mass is 0.13, and α uses ⟨√m⟩² = 0.13. Summed over the polar modes, α is 0.40, and with a mean phonon of 20 meV the length √(ħ/2mω) is 38.0 Å. The polaron is bound by 8.0 meV, and its mass is 0.14. None of these numbers for the electrons counts as a value, since they rest on that soft vibration.", "Holes, at Γ: the conductivity mass is 0.44, and α uses ⟨√m⟩² = 0.61. Summed over the polar modes, α is 0.89, and with a mean phonon of 19 meV the length √(ħ/2mω) is 18.3 Å. The polaron is bound by 17.0 meV, and its mass is 0.55. With the band's anisotropy, the coupling is taken to add to the polaron's mass as α = 1.27 would in a round band. By direction and band, the masses run from about 0.15 to 1.4 or more, so one mass stands for them only roughly. Another valley, 0.15 eV further from the gap, is left out. None of these numbers for the holes counts as a value, since they rest on that soft vibration.", "The lowest vibration at Γ, at 14 cm⁻¹, is too near zero to tell whether the crystal would distort.", "With so narrow a calculated gap, ε∞ and a light band's mass can be far off, and the polarons' values with them."]}, "run_times": {"this_property": ["r²SCAN+rVV10 finite-difference Γ-point phonons with their ground state, 2 runs (8 atoms): 3.2 min (5×5×5 k-mesh) and 8.2 min (432 k-points) on 16 vCPUs.", "r²SCAN DFPT permittivity and Born charges with their ground state (8 atoms, 5×5×5 k-mesh, 8×8×8 k-mesh for the field's response in a reduced basis): 3.8 min on 16 vCPUs (AMD EPYC).", "r²SCAN+rVV10 single point with band energies, 4 runs (8 atoms, 5×5×5 k-mesh): from 32 s (bands at 10 k-points) to 45 s (bands at 49 k-points) on 4 vCPUs (Intel Xeon), summing to 2.5 min.", "Together these used 4.2 vCPU-hours."]}}